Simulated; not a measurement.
{"formula": "ZrRu", "space_group": "Pm-3m", "property": "the formation energy and the cohesive energy", "method": {"name": "the RPA on formation and cohesion, starting from the crystal as relaxed in r²SCAN", "program": "VASP 6.6.1", "as_run": ["VASP calculated the energy by the RPA, with exact exchange, on r²SCAN's orbitals, for the structure that r²SCAN relaxed, and moved no atom."], "by_quantity": ["formation energy: RPA; from hcp Zr", "cohesive energy: RPA"], "in_general": "Exact exchange plus correlation in the random-phase approximation (RPA), on r²SCAN's orbitals, for the relaxed crystal, its elements and most free atoms, without vibrations. It takes metals and magnets. In our tests it missed 41 measured formation enthalpies by 0.05 eV per atom on average, and r²SCAN by 0.07. Twelve light insulators' cohesive energies were 0.1 to 0.4 eV per atom below the measurements in Goldzak et al. (2022). VASP gives the exchange and correlation energies. In a second check, our DFT code repeats them for the crystal and most elements, but no free atom. Our own scripts combine and extrapolate runs with several cutoffs, k-meshes, boxes and frozen cores.", "caveats": ["The error is judged from the changes with the k-mesh and from tests against a second program. The cohesive energy's error also has an allowance for the free atoms, which is largest, and partly a guess, for an open d shell. Both errors leave out the RPA's own error.", "The RPA's orbitals, r²SCAN's and not PBEsol's, were chosen here partly because they matched measured energies and volumes slightly better, in tests that may have included this crystal."]}, "notes": ["VASP calculated the energy by the RPA, with exact exchange, on r²SCAN's orbitals, for the structure that r²SCAN relaxed, and moved no atom.", "The error is judged from the changes with the k-mesh and from tests against a second program. The cohesive energy's error also has an allowance for the free atoms, which is largest, and partly a guess, for an open d shell. Both errors leave out the RPA's own error. Between two forms of one formula the elements cancel, which usually leaves an error of 0.01 to 0.025 eV per atom. The calculations went as far as 216 k-points for ZrRu."], "structure": {"cell": {"a": 3.259}, "sites": [["Zr", "1a", 0, 0, 0], ["Ru", "1b", 0.5, 0.5, 0.5]], "relaxed_in": "r²SCAN", "starting_structure": "a measured one from the Crystallography Open Database"}, "values": {"formation_energy_by_the_RPA_in_eV_per_atom": "-0.69 (from hcp Zr)", "cohesive_energy_by_the_RPA_in_eV_per_atom": 6.95}, "notes_on_the_results": {"notes": ["Formation energy by the RPA: −0.69 ± 0.03 eV per atom, from hcp Zr (space group P6_3/mmc) and hcp Ru (space group P6_3/mmc), whose energies were found beforehand. Solid Zr and Ru are as r²SCAN+rVV10 relaxed them.", "r²SCAN itself gives a formation energy of −0.720 eV per atom, from ω-Zr (space group P6/mmm, lower in r²SCAN than its usual form). From the RPA's forms of the elements it would give about −0.73.", "Cohesive energy by the RPA: 6.95 ± 0.19 eV per atom, from free atoms, without zero-point motion. For comparison, it gives 5.9 ± 0.3 for hcp Zr and 6.6 ± 0.3 for hcp Ru, in eV per atom.", "r²SCAN itself gives a cohesive energy of 6.71 eV per atom."], "on_the_method": {"uncertainty_of_the_calculation": {"formation energy": "0.03 eV per atom", "cohesive energy": "0.19 eV per atom"}}}, "run_times": {"this_calculation": ["Choice of k-meshes: 1 s on 4 vCPUs (AMD EPYC).", "VASP, r²SCAN ground state (2 atoms, 18×18×18 k-mesh): 30 s on 16 vCPUs (AMD EPYC).", "VASP, RPA@r²SCAN total energy with its ground state (2 atoms, 4×4×4 k-mesh, 460 eV cutoff, all bands, 307 eV response cutoff): 7.0 min on 16 vCPUs (AMD EPYC).", "VASP, RPA@r²SCAN total energy at reduced cutoffs with its ground state, 3 runs (2 atoms, 380 eV cutoff, bands to 209 eV, 142 eV response cutoff): from 63 s (4×4×4 k-mesh) to 4.4 min (6×6×6 k-mesh) on 16 vCPUs, summing to 6.5 min.", "Together these used 3.7 vCPU-hours."]}}